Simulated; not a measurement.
{"title": "SiH₃(g) + H* → SiH₄(g), at a surface Si atom on H-covered 3C-SiC(001)-2×1", "sort": "abstraction by a radical", "process": "epitaxy on 3C-SiC from the vapour, or its doping, pretreatment or contamination", "equation": "SiH₃(g) + H* → SiH₄(g)", "surface": "H-covered 3C-SiC(001)-2×1: rows of dimers, eight to a cell, on the face that ends in Si. Each dangling bond bears H. The site is a surface Si atom. In the equation, * marks a group on the surface.", "molecules": ["the silyl radical"], "series": [{"series": "abstraction by a radical, as the crystal changes (reaction: SiH₃(g) + H* → SiH₄(g); face: (001)-2×1; cover of the other sites: H)", "what_changes": "the crystal", "here": "3C-SiC, at a surface Si atom"}, {"series": "abstraction by a radical, as the reaction changes (crystal: 3C-SiC; face: (001)-2×1; cover of the other sites: H; at a surface Si atom)", "what_changes": "the reaction", "here": "SiH₃(g) + H* → SiH₄(g)"}], "method": {"slab": "The slab has 7 atomic layers, and was built at the bulk's r²SCAN+rVV10 lattice constants. Its lowest two layers are held, as is the underside's ending of H on dimers. The top's reconstruction and cover were chosen, and weren't tested against others. For this record DFT relaxed all but the 48 held atoms of the slab's 144 (Si₆₄C₄₈H₃₂), in a periodic cell of 12.31 by 12.31 Å at 90° (1.52 nm²) that is 25 Å high.", "dft": "Plane-wave PAW DFT in our DFT code, with a cutoff of 510 eV (around which the plane waves fade out), a 2×2 mesh of k-points shifted from Γ by 0.5 and 0.5 of a step, Gaussian smearing of 0.02 eV and a dipole correction. Each gas is one molecule in a box, at the same cutoff. Structures were converged on r²SCAN+rVV10's own forces, to 0.03 eV/Å unless a doubt says otherwise, by our optimiser, in which a learned potential only chooses the next point. Each energy is then a single point with a search for lower electronic states, magnetic ones included. The values in HSE06-D3(BJ), rev-vdW-DF2, RPBE and ωB97M-V are such single points on r²SCAN+rVV10's structures, and not those methods' own minima or saddles. RPBE has no dispersion term, so can put a state that dispersion binds, as it does a large adsorbed molecule, far too high.", "search": "Paths were searched with the potential PET-MAD (PET-MAD-S 1.6, learned from r²SCAN without spin), with D3(BJ) added. From 1 choice of reacting atoms it relaxed 105 poses with the bonds half made, tried to climb from 14 of them to saddles, and drove the bonds from 10 other starts, and found 14 paths, repeats included. 3 of the lowest paths were then tried in DFT. The record gives one that runs downhill from the gas if there is one, and otherwise the lowest, preferring those without side reactions. Each saddle has a negative curvature in DFT, and was followed down on both sides. A lower path, or another reaction altogether, may exist. Any barrier between the gas and the path's start wasn't searched for in DFT.", "zero_point_terms": "They are harmonic, from the vibrations of 12 atoms at and around the reacting bonds, with all the others held. Each is for r²SCAN+rVV10's own states, and needn't suit a method whose value is between others."}, "known_errors": ["This sort of step missed our check against measurements. Against 3 measured activation energies for an H atom to take hydrogen from silicon or diamond, with zero-point terms added and the lowest of our mechanisms for each, r²SCAN+rVV10 was off by 0.15 eV on average (131% of their mean size), and too low in each. Most of that error is diamond's, as silicon has almost no barrier.", "In 94 random steps of this kind, a second search with two to four times the tries found a path more than 0.1 eV lower, or one with no barrier, in 6, where barriers averaged 1.0 eV. Six slower ones hadn't ended, and neither search can find a mechanism that wasn't among its routes.", "On our structures, mostly of non-metals, VASP's single points repeated 133 of r²SCAN+rVV10's barriers to 0.008 eV on average (1% of their mean size), and 159 reaction energies to 0.012 eV (1%). A finer k-mesh moved such values by under 0.01 eV on average (under 1%), and by 0.17 eV at most.", "Energies are electronic ones, extrapolated to no smearing, with no zero-point, thermal or entropy terms and no spin–orbit coupling. They hold for this slab and coverage, and the slab's size wasn't varied for this case."], "doubts": ["Some of these results are doubtful; see the notes after them."], "reacting_bonds": {"site_and_mechanism": "the radical bonds to the H atom", "bonds_to_form": ["Si145–H143"], "bonds_to_break": ["Si11–H143"]}, "outcome": "One saddle was found on the path.", "values": [{"quantity": "barrier", "definition": "The energy of the saddle less that of the adsorbed complex. The path itself starts 0.09 eV above the latter, and no barrier between those two was calculated.", "eV": {"r²SCAN+rVV10": 0.19, "HSE06-D3(BJ)": 0.24, "rev-vdW-DF2": 0.13, "RPBE": 0.07, "ωB97M-V": 0.36}, "agreement": "The slab's 4 methods with dispersion span 0.23 eV, or 121% of r²SCAN+rVV10's value.", "zero_point_term_to_add_eV": {"r²SCAN+rVV10": -0.11}}, {"quantity": "saddle's energy from the gas", "definition": "The energy of the saddle less that of the reactants apart. It's negative where the saddle lies below the gas's level.", "eV": {"r²SCAN+rVV10": -0.05, "HSE06-D3(BJ)": -0.16, "rev-vdW-DF2": -0.13, "RPBE": 0.18, "ωB97M-V": 0.08}, "agreement": "The slab's 4 methods with dispersion disagree on the sign, and span 0.24 eV. RPBE, without dispersion, has the opposite sign to r²SCAN+rVV10.", "zero_point_term_to_add_eV": {"r²SCAN+rVV10": -0.06}}, {"quantity": "reverse barrier", "definition": "The energy of the saddle less that of the path's end.", "eV": {"r²SCAN+rVV10": 0.33, "HSE06-D3(BJ)": 0.25, "rev-vdW-DF2": 0.32, "RPBE": 0.47, "ωB97M-V": 0.47}, "agreement": "The slab's 4 methods with dispersion span 0.22 eV, or 67% of r²SCAN+rVV10's value.", "zero_point_term_to_add_eV": {"r²SCAN+rVV10": -0.1}}, {"quantity": "largest rise", "definition": "Each method's own largest rise from one state to a later one, between the reactants and the products, among the states that it calculated. In r²SCAN+rVV10 it's from the adsorbed complex to the saddle.", "eV": {"r²SCAN+rVV10": 0.19, "HSE06-D3(BJ)": 0.24, "rev-vdW-DF2": 0.14, "RPBE": 0.18, "ωB97M-V": 0.36}, "agreement": "The slab's 4 methods with dispersion span 0.22 eV, or 116% of r²SCAN+rVV10's value.", "zero_point_term_to_add_eV": {"r²SCAN+rVV10": -0.11}}, {"quantity": "adsorption energy", "definition": "The energy of the adsorbed complex less that of the reactants apart. It's negative where the gas binds, before it reacts. Only places near the reacting sites were searched.", "eV": {"r²SCAN+rVV10": -0.25, "HSE06-D3(BJ)": -0.4, "rev-vdW-DF2": -0.26, "RPBE": 0.11, "ωB97M-V": -0.28}, "agreement": "The slab's 4 methods with dispersion agree on the sign, and span 0.15 eV, or 60% of r²SCAN+rVV10's value. RPBE, without dispersion, has the opposite sign to r²SCAN+rVV10.", "zero_point_term_to_add_eV": {"r²SCAN+rVV10": 0.05}}, {"quantity": "reaction energy", "definition": "The energy of the products apart less that of the reactants apart. It's negative where the step releases energy. The surface after was relaxed from this path's end, and may not be in its lowest form.", "eV": {"r²SCAN+rVV10": -0.27, "HSE06-D3(BJ)": -0.21, "rev-vdW-DF2": -0.31, "RPBE": -0.34, "ωB97M-V": -0.23}, "agreement": "The slab's 4 methods with dispersion agree on the sign, and span 0.10 eV, or 37% of r²SCAN+rVV10's value. RPBE, without dispersion, has the same sign as r²SCAN+rVV10.", "zero_point_term_to_add_eV": {"r²SCAN+rVV10": 0.04}}, {"quantity": "reaction energy before anything leaves", "definition": "The energy of the path's end less that of the reactants apart.", "eV": {"r²SCAN+rVV10": -0.39, "HSE06-D3(BJ)": -0.41, "rev-vdW-DF2": -0.44, "RPBE": -0.29, "ωB97M-V": -0.38}, "agreement": "The slab's 4 methods with dispersion agree on the sign, and span 0.06 eV, or 15% of r²SCAN+rVV10's value. RPBE, without dispersion, has the same sign as r²SCAN+rVV10.", "zero_point_term_to_add_eV": {"r²SCAN+rVV10": 0.04}}, {"quantity": "desorption energy of what leaves", "definition": "The energy of the products apart less that of the path's end. It includes the surface's relaxation afterwards, and no barrier to it was searched for.", "eV": {"r²SCAN+rVV10": 0.12, "HSE06-D3(BJ)": 0.2, "rev-vdW-DF2": 0.14, "RPBE": -0.05, "ωB97M-V": 0.16}, "agreement": "The slab's 4 methods with dispersion agree on the sign, and span 0.08 eV, or 67% of r²SCAN+rVV10's value. RPBE, without dispersion, has the opposite sign to r²SCAN+rVV10.", "zero_point_term_to_add_eV": {"r²SCAN+rVV10": -0.01}}], "rate_constants": {"about": "log₁₀ of rates in s⁻¹ over one saddle at one site, by harmonic transition-state theory. Each takes its method's energies, and r²SCAN+rVV10's quantum vibrations of the atoms that the zero-point terms cover, with those under 50 cm⁻¹ raised to that. The spread is that of the methods with dispersion. It isn't the whole error, since tunnelling, other paths, anharmonic motion and the other atoms' entropy are left out. None is given where a barrier is too low for the theory, or from a molecule that the method binds by under 3kT. They haven't been checked against measurements, and aren't rates of growth or etching.", "tables": [{"of": "From the gas over the saddle. It's for a free site and an ideal gas at 1 Torr, and holds while adsorbed molecules mostly desorb again. None is given where they would mostly fill the site.", "rates": [{"celsius": 1100, "log10_per_second": {"r²SCAN+rVV10": 4.5, "HSE06-D3(BJ)": null, "rev-vdW-DF2": null, "RPBE": 3.7, "ωB97M-V": 4.0}}, {"celsius": 1350, "log10_per_second": {"r²SCAN+rVV10": 4.6, "HSE06-D3(BJ)": null, "rev-vdW-DF2": null, "RPBE": 3.9, "ωB97M-V": 4.2}}, {"celsius": 1600, "log10_per_second": {"r²SCAN+rVV10": null, "HSE06-D3(BJ)": null, "rev-vdW-DF2": null, "RPBE": 4.1, "ωB97M-V": 4.4}}]}]}, "states": {"about": "All of these are r²SCAN+rVV10's, unless a key names another method. An atom's number is its place in the cell, and a bonded neighbour is any atom within about 1.3 times the sum of the covalent radii, which at a saddle can be a mere contact. Energies count from the surface before the step, with any arriving gas far away. An imaginary wavenumber is from DFT's curvature along a direction that the optimiser's model gave, so its size is a lower limit. Stiff vibrations are the harmonic ones above 1300 cm⁻¹, of the atoms around the reacting bonds alone. Bader's charges are left out where their basins were doubtful, and on a slab with covalent bonds between like atoms, where their signs can mislead. Löwdin's are on another scale, and are too positive by the electrons that their orbitals miss, as their mean shows. Atoms' moments are Hirshfeld's. A slab's gap and edges are those of the whole thin slab at its k-points, surface states and underside included, so they aren't the material's own. Those points omit Γ, so they can overstate even the slab's gap, and serve only to compare states. Where a molecule has no bound empty level, its LUMO is a state of its box. The dipole is the whole cell's, and is positive where its positive end is on top.", "in_order": [{"state": "the surface before the step", "is": "a minimum", "lengths_Å": {"Si11–H143": 1.49}, "stiff_vibrations_per_cm": [2198, 2203], "bonded_neighbours_Å": {"Si11": "H143 1.49, C23 1.89, C27 1.89, Si12 2.38", "H143": "Si11 1.49"}, "loewdin_charges_e": {"Si11": 0.65, "H143": -0.08, "mean of all atoms": 0.04}, "gap_eV": {"r²SCAN+rVV10": 2.49, "HSE06-D3(BJ)": 3.03}, "band_edges_from_the_vacuum_eV": {"r²SCAN+rVV10": {"highest_filled": -5.5, "lowest_empty": -3.01}, "HSE06-D3(BJ)": {"highest_filled": -5.82, "lowest_empty": -2.79}}, "dipole_e_Å": 0.13}, {"state": "the arriving gas", "is": "a molecule of SiH₃", "stiff_vibrations_per_cm": [2203, 2240, 2241], "bonded_neighbours_Å": {"Si145": "H148 1.48, H146 1.48, H147 1.48"}, "loewdin_charges_e": {"Si145": 0.39, "mean of all atoms": 0.05}, "moments_muB": {"molecule": 1.0, "Si145": 0.86}, "homo_lumo_gap_eV": {"r²SCAN+rVV10": 2.72, "HSE06-D3(BJ)": 3.07}}, {"state": "the adsorbed complex", "is": "a minimum off the path, the lowest that was found with the gas whole, which may lie at another site", "energy_eV": -0.25, "lengths_Å": {"Si145–Si11": 3.52, "Si145–Si12": 3.56}, "stiff_vibrations_per_cm": [2186, 2191, 2194, 2226, 2229], "bonded_neighbours_Å": {"Si11": "H143 1.49, C23 1.89, C27 1.89, Si12 2.38", "Si12": "H144 1.49, C28 1.89, C24 1.89, Si11 2.38", "Si145": "H147 1.48, H148 1.48, H146 1.48"}, "loewdin_charges_e": {"Si11": 0.65, "Si12": 0.65, "Si145": 0.38, "mean of all atoms": 0.04}, "moments_muB": {"cell": 1.0, "Si145": 0.65}, "gap_eV": {"r²SCAN+rVV10": 1.96, "HSE06-D3(BJ)": 2.35}, "dipole_e_Å": 0.12}, {"state": "the path's start", "is": "a minimum", "energy_eV": -0.16, "lengths_Å": {"Si145–H143": 2.83, "Si11–H143": 1.49}}, {"state": "the saddle", "is": "a saddle", "energy_eV": -0.05, "lengths_Å": {"Si145–H143": 1.86, "Si11–H143": 1.66}, "angles_deg": {"Si11–H143–Si145": 168}, "imaginary_wavenumber_per_cm": 554, "stiff_vibrations_per_cm": [2183, 2200, 2213, 2220], "bonded_neighbours_Å": {"Si11": "H143 1.66, C23 1.89, C27 1.89, Si12 2.38", "H143": "Si11 1.66, Si145 1.86", "Si145": "H148 1.48, H146 1.49, H147 1.49, H143 1.86"}, "loewdin_charges_e": {"Si11": 0.6, "H143": -0.1, "Si145": 0.41, "mean of all atoms": 0.04}, "moments_muB": {"cell": 1.0, "Si145": 0.45, "Si11": 0.21}, "gap_eV": {"r²SCAN+rVV10": 1.24, "HSE06-D3(BJ)": 1.64}, "dipole_e_Å": 0.05}, {"state": "the path's end", "is": "a minimum", "energy_eV": -0.39, "lengths_Å": {"Si145–H143": 1.48, "Si11–H143": 3.15}, "stiff_vibrations_per_cm": [2205, 2214, 2234, 2238, 2239], "bonded_neighbours_Å": {"Si11": "C27 1.89, C23 1.89, Si12 2.39", "H143": "Si145 1.48", "Si145": "H147 1.48, H148 1.48, H146 1.48, H143 1.48"}, "loewdin_charges_e": {"Si11": 0.49, "H143": -0.09, "Si145": 0.54, "mean of all atoms": 0.04}, "moments_muB": {"cell": 1.0, "Si11": 0.56}, "gap_eV": {"r²SCAN+rVV10": 1.59, "HSE06-D3(BJ)": 1.99}, "dipole_e_Å": 0.11}, {"state": "the surface after the step", "is": "a minimum", "stiff_vibrations_per_cm": [2207], "bonded_neighbours_Å": {"Si11": "C27 1.89, C23 1.89, Si12 2.39"}, "loewdin_charges_e": {"Si11": 0.49, "mean of all atoms": 0.04}, "moments_muB": {"cell": 1.0, "Si11": 0.58}, "gap_eV": {"r²SCAN+rVV10": 1.61, "HSE06-D3(BJ)": 2.01}, "band_edges_from_the_vacuum_eV": {"r²SCAN+rVV10": {"highest_filled": -5.08, "lowest_empty": -3.47}, "HSE06-D3(BJ)": {"highest_filled": -5.32, "lowest_empty": -3.31}}, "dipole_e_Å": 0.11}, {"state": "the leaving gas", "is": "a molecule of SiH₄", "lengths_Å": {"Si145–H143": 1.48}, "stiff_vibrations_per_cm": [2237, 2242, 2242, 2243], "bonded_neighbours_Å": {"H143": "Si145 1.48", "Si145": "H146 1.48, H147 1.48, H148 1.48, H143 1.48"}, "loewdin_charges_e": {"H143": -0.08, "Si145": 0.56, "mean of all atoms": 0.05}, "homo_lumo_gap_eV": {"r²SCAN+rVV10": 8.81, "HSE06-D3(BJ)": 9.02}}]}, "structures": {"about": "Positions in Å of the reacting groups and the atoms that hold them, with the vacuum along +z. The slab is periodic in its plane, so two bonded atoms may be printed a cell apart. The minima and saddles are r²SCAN+rVV10's.", "the path's start": "Si11 6.50 6.16 13.78; Si12 8.89 6.16 13.79; C23 6.18 4.61 12.76; C27 6.18 7.70 12.76; H143 5.78 6.16 15.09; Si145 5.00 5.07 17.58; H146 6.42 4.67 17.68; H147 4.17 4.35 18.58; H148 4.85 6.54 17.74", "the saddle": "Si11 6.51 6.16 13.78; Si12 8.89 6.15 13.78; C23 6.17 4.61 12.76; C27 6.17 7.70 12.76; H143 5.78 6.02 15.27; Si145 5.33 5.87 17.07; H146 6.66 5.54 17.65; H147 4.30 4.94 17.60; H148 4.98 7.27 17.38", "the path's end": "Si11 6.50 6.16 13.79; Si12 8.89 6.16 13.79; C23 6.17 4.61 12.75; C27 6.17 7.71 12.75; H143 5.61 5.47 16.73; Si145 4.78 5.51 17.96; H146 5.65 5.43 19.16; H147 3.84 4.36 17.96; H148 4.01 6.78 17.99"}, "notes_on_the_results": {"doubts": ["One of the potential's lowest adsorbed complexes reacted as DFT relaxed it, by this step or another, so there may be a way with no barrier, or a deeper well before the saddle."]}, "run_times": ["relaxations with the learned potential PET-MAD and D3(BJ) (144 atoms): 103 s on 8 vCPUs (AMD EPYC).", "search for the step's paths with the learned potential PET-MAD and D3(BJ) (148 atoms): 2,207 s on 16 vCPUs (AMD EPYC).", "r²SCAN+rVV10 relaxation in our DFT code, with the learned potential PET-MAD choosing the steps, 5 runs (143 to 148 atoms): 52 to 782 s each on 16 vCPUs (AMD EPYC, Intel Xeon).", "r²SCAN+rVV10 single point in our DFT code, with a search for lower electronic states, 8 runs (143 to 148 atoms): 103 to 557 s each on 16 vCPUs (AMD EPYC, AMD EPYC 9755, Intel Xeon, Intel Xeon Platinum 8488C).", "r²SCAN+rVV10 relaxation of a molecule in our DFT code, with the learned potential PET-MAD choosing the steps, 2 runs (4 to 5 atoms): 15 to 36 s each on 8 vCPUs (AMD EPYC).", "r²SCAN+rVV10 single point of a molecule in our DFT code, with a search for lower electronic states, 2 runs (4 to 5 atoms): 18 to 39 s each on 8 vCPUs (AMD EPYC).", "r²SCAN+rVV10 search for saddles and their ends in our DFT code, with the learned potential PET-MAD choosing the steps (148 atoms): 6,312 s on 16 vCPUs (Intel Xeon).", "rev-vdW-DF2 single point of a molecule in our DFT code, with a search for lower electronic states, 2 runs (4 to 5 atoms): 13 to 18 s each on 8 vCPUs (AMD EPYC).", "RPBE single point of a molecule in our DFT code, with a search for lower electronic states, 2 runs (4 to 5 atoms): 7 to 8 s each on 8 vCPUs (AMD EPYC, AMD EPYC 9755).", "HSE06-D3(BJ) single point of a molecule in our DFT code, with a search for lower electronic states, 2 runs (4 to 5 atoms): 10 to 16 s each on 8 vCPUs (AMD EPYC, AMD EPYC 9755).", "ωB97M-V single point of a molecule in our DFT code, with a search for lower electronic states, 2 runs (4 to 5 atoms): 51 to 64 s each on 8 vCPUs (AMD EPYC).", "rev-vdW-DF2 single point in our DFT code, with a search for lower electronic states (144 atoms): 55 s on 16 vCPUs (AMD EPYC).", "RPBE single point in our DFT code, with a search for lower electronic states (144 atoms): 46 s on 16 vCPUs (AMD EPYC).", "HSE06-D3(BJ) single point in our DFT code, with a search for lower electronic states (144 atoms): 21 s on one H200.", "ωB97M-V single point in our DFT code, with a search for lower electronic states (144 atoms): 75 s on one H200.", "rev-vdW-DF2 single points on 4 structures in our DFT code, with a search for lower electronic states (148 atoms): 770 s on 16 vCPUs (AMD EPYC 9755).", "RPBE single points on 4 structures in our DFT code, with a search for lower electronic states (148 atoms): 589 s on 16 vCPUs (AMD EPYC 9755).", "HSE06-D3(BJ) single points on 4 structures in our DFT code, with a search for lower electronic states (148 atoms): 75 s on one H100.", "ωB97M-V single points on 4 structures in our DFT code, with a search for lower electronic states (148 atoms): 275 s on one H100.", "r²SCAN+rVV10 force constants by finite differences in our DFT code, 5 runs (143 to 148 atoms): 442 to 2,629 s each on 16 vCPUs (AMD EPYC, Intel Xeon).", "r²SCAN+rVV10 force constants by finite differences in our DFT code, 2 runs (4 to 5 atoms): 85 to 109 s each on 8 vCPUs (AMD EPYC, AMD EPYC 9755)."]}